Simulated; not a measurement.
{"formula": "FePtSbO6", "space_group": "P-31c", "property": "dielectric response", "method": {"name": "r²SCAN+U (U = 2.5 eV on Fe) finite displacements for the vibrations and the Born charges, by forces and Berry phases, and HSE06 perturbation theory for the electronic permittivity, at 0 K, in its magnetic order", "program": "dft", "known_error": "In our tests of this method on magnetic insulators in which HSE06 gave a value, most of them with a U, the electronic permittivity was typically 5% from the measured one (12 crystals, whose mean errors reached 10%), and the static one typically 7% (15, many measured at room temperature, whose mean errors reached 21%)."}, "notes": ["Perturbation theory here doesn't take r²SCAN with spin, so the electronic permittivity is HSE06's, on the same structure.", "The indices and the reflectance, at normal incidence, hold well below the gap and above the vibrations, and the polarisability is by Clausius and Mossotti's relation. A single permittivity is a mean over directions, and the single index and the reflectance follow from the mean electronic permittivity. The principal indices are listed lowest first, and the birefringence is their spread.", "Tensors have x along a and y in the plane of a and b, and a Born tensor is that of the atom at its site's listed position, with a row for each direction of the field.", "The listed frequencies are harmonic, at Γ and transverse, with each degenerate set given once. Stability away from Γ wasn't calculated.", "The values leave out spin–orbit coupling.", "The remaining notes are on the crystal's structure and ground state.", "In our tests on oxides, the gap in r²SCAN with a U missed measured ones by 0.5 eV on average, and was about as often too wide as too narrow.", "r²SCAN+U can choose the wrong magnetic order, or give one to a crystal that really has none."], "values": {"static_permittivity": 16.1, "electronic_permittivity": 5.74, "ionic_permittivity": 10.3, "refractive_index": 2.4, "principal_refractive_indices": [2.25, 2.465, 2.465], "birefringence": 0.215, "reflectance_below_the_gap": 0.169, "electronic_polarisability_Å3_per_formula_unit": 14.5, "static_permittivity_tensor": [[15.6, 0, 0], [0, 15.6, 0], [0, 0, 17.0]], "electronic_permittivity_tensor": [[6.07, 0, 0], [0, 6.07, 0], [0, 0, 5.06]], "born_charges_e": [{"site": "Fe", "mean": 4.65, "tensor": [[4.44, 0.56, 0], [-0.56, 4.44, 0], [0, 0, 5.05]]}, {"site": "Pt", "mean": 2.65, "tensor": [[3.04, 0, 0], [0, 3.04, 0], [0, 0, 1.86]]}, {"site": "Sb", "mean": 5.1, "tensor": [[5.81, 0, 0], [0, 5.81, 0], [0, 0, 3.69]]}, {"site": "O", "mean": -2.07, "tensor": [[-2.46, 0.06, 0.67], [-0.03, -1.97, -0.65], [0.68, -0.9, -1.77]]}], "infrared_active_frequencies_cm-1": [151, 181, 215, 217, 240, 278, 290, 337, 532, 545, 549, 568, 607, 644], "permittivity_that_each_adds": [1.69, 0.27, 1.37, 2.86, 0.03, 0.05, 0.39, 0.54, 2.06, 0.1, 0.83, 0.05, 0.08, 0.04], "other_optical_frequencies_cm-1": [103, 135, 157, 257, 264, 326, 343, 377, 386, 425, 530, 537, 554, 592, 596, 607, 617, 663, 677, 695], "highest_polar_longitudinal_frequency_cm-1": 699}, "structure": {"cell": {"a": 5.134, "c": 8.672}, "sites": [["Fe", "2b", 0, 0, 0], ["Pt", "2c", "1/3", "2/3", 0.25], ["Sb", "2d", "2/3", "1/3", 0.25], ["O", "12i", 0.0025, 0.3404, 0.6277]], "relaxed_in": "r²SCAN+U (U = 2.5 eV on Fe)", "starting_structure": "a calculated one from the Alexandria database"}, "ground_state": {"method": "r²SCAN+U", "program": "dft", "energy_above_hull_meV_per_atom": 64, "magnetic_order": "antiferromagnetic"}, "notes_on_the_results": {"notes": ["Of the 10.3 that the ions add to the mean permittivity, 2.86 comes from the vibration at 217 cm⁻¹ (kinetic energy 80% Fe and 14% Pt), 2.06 from that at 532 cm⁻¹ (86% O and 11% Pt) and 1.69 from that at 151 cm⁻¹ (38% Pt, 38% Sb and 17% Fe). The polar vibrations' mean frequency, weighted by what each adds and taken over inverse squares, is 231 cm⁻¹.", "The lowest optical vibration's kinetic energy is 54% Pt, 29% Sb and 18% O, and the highest one's 89% O.", "The structure's symmetry forbids piezoelectricity.", "For comparison, the crystal was relaxed again and calculated wholly in PBEsol, with a U of 3.5 eV on Fe. Its volume there is 0.2% smaller. Its gap on the k-mesh is then 1.10 eV. That gives a mean electronic permittivity of 8.17 and a static one of 20.1, with the lowest vibration at 100 cm⁻¹. That relaxation, and any run in PBEsol with phonons or Berry phases, count in this record's times, but not in its values."]}, "run_times": {"this_property": ["r²SCAN+U finite-difference Γ-point phonons with their ground state (18 atoms, 75 k-points, spin-polarised): 3.8 min on 16 vCPUs (AMD EPYC).", "r²SCAN+U single point with Berry-phase polarisation, 10 runs (18 atoms, 144 k-points, spin-polarised): 8 to 38 s each on 16 vCPUs (AMD EPYC), summing to 4.0 min.", "HSE06 single point (18 atoms, 32 k-points, spin-polarised): 27 s on 16 vCPUs (AMD EPYC).", "HSE06 DFPT permittivity and Born charges with their ground state (18 atoms, 32 k-points, further k-points of its own for the field's response, spin-polarised): 2.8 min on 32 vCPUs (AMD EPYC).", "PBEsol+U single point (18 atoms, 48 k-points, spin-polarised): 7 s on 4 vCPUs (Intel Xeon 6975P-C).", "PBEsol+U single point (18 atoms, 245 k-points, spin-polarised): 13 s on 16 vCPUs (AMD EPYC).", "PBEsol+U relaxation (18 atoms, 48 k-points, spin-polarised, 6 steps): 27 s on 4 vCPUs (Intel Xeon Platinum 8259CL).", "PBEsol+U single point with band energies, 3 runs (18 atoms, 245 k-points, spin-polarised): from 18 s (bands at 21 k-points) to 72 s (bands at 53 k-points) on 4 vCPUs, summing to 2.0 min.", "PBEsol+U DFPT Γ-point phonons, permittivity and Born charges with their ground state (18 atoms, 144 k-points, further k-points of its own for the field's response, spin-polarised): 2.6 min on 16 vCPUs (AMD EPYC).", "Together these used 4.6 vCPU-hours."]}}